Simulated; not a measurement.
{"formula": "Cu2BeSnSe4", "space_group": "I-4", "property": "effective masses", "method": {"name": "r²SCAN without spin–orbit coupling or phonons, as the bare bands' conductivity masses, averaged over each edge's carriers at 300 K", "program": "The DFT code and BoltzTraP2 26.3.1"}, "notes": ["A carrier's mass is the harmonic mean over directions.", "The distance to the next band is the least at one k-point, among the states within 0.1 eV of the edge.", "A density-of-states mass gives the effective density of states at 300 K, and can lie under the conductivity mass where a band isn't parabolic.", "Spin–orbit coupling on its heavy atoms can change the masses markedly.", "The remaining notes are on the crystal's structure and ground state.", "r²SCAN puts Cu's and Ag's filled d levels too high, so such a compound's gap is typically 0.6 to 1.1 eV too narrow, and can close."], "caution": "Some of these results are doubtful; see the notes after them.", "structure": {"cell": {"a": 5.595, "c": 11.013}, "sites": [["Cu", "2a", 0, 0, 0], ["Cu", "2c", 0, 0.5, 0.25], ["Be", "2b", 0, 0, 0.5], ["Sn", "2d", 0, 0.5, 0.75], ["Se", "8g", 0.224, 0.2506, 0.3871]], "relaxed_in": "r²SCAN", "starting_structure": "a calculated one, made by putting other elements into a structure from the Materials Project or the Crystallography Open Database and relaxing it with the learned potential PET-OMat"}, "values": {"electron_mass_mₑ": 0.13, "electron_masses_by_direction_mₑ": {"in the ab plane": 0.13, "along c": 0.15}, "electron_density_of_states_mass_mₑ": 0.12, "effective_density_of_conduction_states_at_300_K_per_cm3": 1.1e+18, "conduction_bottom_at": "Γ", "distance_to_the_next_conduction_band_eV": 1.53, "hole_mass_mₑ": 0.82, "hole_masses_by_direction_mₑ": {"in the ab plane": 0.86, "along c": 0.76}, "hole_density_of_states_mass_mₑ": 1.9, "effective_density_of_valence_states_at_300_K_per_cm3": 6.7e+19, "valence_top_at": "Γ", "distance_to_the_next_valence_band_eV": 0.0}, "ground_state": {"method": "r²SCAN", "program": "dft", "energy_above_hull_meV_per_atom": 18, "magnetic_order": "none"}, "notes_on_the_results": {"notes": ["The gap of these bands, 0.48 eV, is well under HSE06's with spin–orbit coupling, 1.12, so a light band's mass is probably too light."], "on_the_method": {"known_error": "These bands' gap is far from HSE06's, which our tests don't cover, and a light band's mass can then be off by a factor of two or more."}}, "run_times": {"this_property": ["r²SCAN single point with band energies (8 atoms, 128 k-points, bands at 49 k-points): 18 s on 4 vCPUs (AMD EPYC).", "r²SCAN single point with band energies, 5 runs (8 atoms, 128 k-points): from 13 s (bands at 269 k-points) to 76 s (bands at 262 k-points) on 16 vCPUs, summing to 2.7 min.", "BoltzTraP2, band interpolation and Boltzmann transport (8 atoms, 4 bands, 832 irreducible k-points): 42 s on 4 vCPUs (AMD EPYC).", "Together these used 48 vCPU-minutes."]}}